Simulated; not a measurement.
{"formula": "La5Si4", "space_group": "P4_12_12", "property": "magnetic ground state among collinear orders", "method": {"name": "r²SCAN", "program": "dft", "known_error": "On metals with no moment on V to Ni or in an f shell in our tests, it told rightly whether a magnet has a net moment or is an antiferromagnet in 4 of 7, gave moments to 7 of 18 that have no magnetic order, and made weak magnets' moments several times too large. Its competing phases and elements may have used one too. Put on one zero, their energies agreed within 0.13 meV per atom in nine of ten, but about one magnetic run in fifty ended in another state."}, "notes": ["The moments are spins alone, and a site's is that within a sphere whose radius is about 0.4 of its atom's shortest bond.", "A label such as La1 counts that element's sites, in the structure's order.", "The polarisation is averaged over about 0.1 eV."], "caution": "Some of these results are doubtful; see the notes after them.", "structure": {"cell": {"a": 8.048, "c": 15.755}, "sites": [["La", "4a", 0.1924, 0.1924, 0], ["La", "8b", 0.011, 0.6206, 0.697], ["La", "8b", 0.0225, 0.1261, 0.6255], ["Si", "8b", 0.0797, 0.2895, 0.809], ["Si", "8b", 0.1705, 0.8042, 0.9565]], "relaxed_in": "r²SCAN", "starting_structure": "a measured one from the Crystallography Open Database"}, "values": {"magnetic_order": "ferromagnetic", "kind_of_order_is_decided_in_this_method": false, "net_moment_μB_per_formula_unit": 2.0, "magnetisation_T": 0.091, "site_moments_μB": {"La1": 0.22, "La2": 0.15, "La3": 0.11}, "spin_polarisation_at_fermi_level_percent": 23, "list_of_orders": [{"order": "parallel spins", "energy_meV_per_magnetic_atom": 0}, {"order": "another order (0.2 μB on only half of the La)", "energy_meV_per_magnetic_atom": 2.9}, {"order": "no moments", "energy_meV_per_magnetic_atom": 9.9}]}, "ground_state": {"method": "r²SCAN", "program": "dft", "energy_above_hull_meV_per_atom": 6}, "notes_on_the_results": {"notes": ["By their coarse meshes of k-points, the list's energies can be several meV off.", "The magnetic order is undecided, since the lowest states are too close to rank with confidence. One of them has opposed spins and no net moment, and the values are for another. DFT often gives a metal weak moments that the real one lacks, so this one's may not be real.", "This is the lowest state found from six collinear starts. The list's distances and energies, per La, are from rougher runs with fewer k-points, on the structure relaxed from parallel spins. With the two compared states relaxed and with the full k-points, the best other state lies 2.4 meV per La higher."]}}